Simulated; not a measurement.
{"formula": "KAuSe2", "space_group": "P4/mbm", "property": "Seebeck coefficient against doping and temperature", "of": {"carriers": "holes"}, "method": {"name": "Boltzmann equation at a constant relaxation time, on r²SCAN's bands with spin–orbit coupling and without rVV10", "program": "The DFT code and BoltzTraP2 26.3.1", "known_error": "In our tests on 18 doped crystals with gaps under 1 eV in r²SCAN, it missed 76 measured coefficients by 24 μV/K in the median, and nine in ten by under 100."}, "notes": ["BoltzTraP2 interpolated the bands from 264 k-points that symmetry leaves distinct, and misses further points near the edges by about 1 meV.", "Each mass is that of one parabolic band with as many holes and the same conductivity or Seebeck coefficient. Those are of the holes alone, and count the undoped crystal's own among them.", "The values without an axis are for grains of all orientations side by side.", "While one sign of carrier conducts, the coefficient depends on how the relaxation time changes with energy, and not on its length. The second set of values has scattering in proportion to the density of states, which in doped crystals missed measurements by more, nearly always falling short, and sometimes had the wrong sign.", "Doping only moves the Fermi level in the static crystal's bands, which is crude at 10²¹ per cm³. Phonon drag and polarons are left out, and whether the crystal can be so doped or so heated isn't calculated."], "caution": "Some of these results are doubtful; see the notes after them.", "values": {"net_doping_per_cm3": [1e+18, 1e+19, 1e+20, 1e+21], "seebeck_coefficient_microvolt_per_K": {"300 K": [582, 384, 194, 67], "600 K": [676, 481, 287, 131], "900 K": [-35, 501, 350, 174]}, "seebeck_coefficient_with_scattering_by_density_of_states_microvolt_per_K": {"300 K": [539, 343, 157, 16], "600 K": [618, 421, 226, 53], "900 K": [180, 449, 274, 94]}, "seebeck_coefficient_by_axis_microvolt_per_K": {"a": {"300 K": [580, 383, 192, 62], "600 K": [672, 475, 280, 118], "900 K": [563, 527, 336, 156]}, "c": {"300 K": [595, 398, 205, 100], "600 K": [706, 530, 338, 195], "900 K": [-561, 391, 423, 244]}}, "conductivity_over_relaxation_time_1e18_per_ohm_m_s": {"300 K": [0.018, 0.18, 1.8, 17], "600 K": [0.017, 0.17, 1.7, 16], "900 K": [0.056, 0.16, 1.6, 14]}, "conductivity_over_relaxation_time_by_axis_1e18_per_ohm_m_s": {"a": {"300 K": [0.024, 0.24, 2.4, 22], "600 K": [0.023, 0.23, 2.2, 20], "900 K": [0.039, 0.2, 2.0, 17]}, "c": {"300 K": [0.0052, 0.052, 0.54, 6.5], "600 K": [0.0063, 0.062, 0.64, 7.9], "900 K": [0.089, 0.091, 0.79, 9.0]}}, "undoped_seebeck_coefficient_microvolt_per_K": {"600 K": -392, "900 K": -287}, "undoped_seebeck_coefficient_with_scattering_by_density_of_states_microvolt_per_K": {"600 K": 57, "900 K": -53}, "undoped_seebeck_coefficient_by_axis_microvolt_per_K": {"a": {"600 K": 605, "900 K": 479}, "c": {"600 K": -938, "900 K": -652}}, "undoped_conductivity_over_relaxation_time_1e18_per_ohm_m_s": {"600 K": 0.0014, "900 K": 0.059}, "undoped_conductivity_over_relaxation_time_by_axis_1e18_per_ohm_m_s": {"a": {"600 K": 0.00076, "900 K": 0.029}, "c": {"600 K": 0.0028, "900 K": 0.12}}, "undoped_carriers_of_each_sign_per_cm3": {"600 K": 2.7e+16, "900 K": 1.2e+18}, "fermi_level_below_the_valence_band_top_eV": {"300 K": [-0.11, -0.05, 0.02, 0.18], "600 K": [-0.28, -0.16, -0.03, 0.15], "900 K": [-0.42, -0.29, -0.11, 0.11]}, "conductivity_mass_in_electron_masses": {"300 K": [1.6, 1.6, 1.6, 1.7], "600 K": [1.6, 1.6, 1.7, 1.8], "900 K": [1.8, 1.8, 1.8, 1.9]}, "seebeck_mass_in_electron_masses": {"300 K": [2.0, 2.0, 2.0, 2.3], "600 K": [2.1, 2.1, 2.1, 2.5], "900 K": [2.3, 2.3, 2.4, 2.5]}, "highest_power_factor_over_relaxation_time_1e10_W_per_m_K2_s": {"300 K": 7.6, "600 K": 27, "900 K": 44}, "doping_at_that_power_factor_per_cm3": {"300 K": 1e+21, "600 K": 1e+21, "900 K": 1e+21}, "seebeck_coefficient_at_that_power_factor_microvolt_per_K": {"300 K": 67, "600 K": 131, "900 K": 174}, "with_a_coefficient_of_at_least_100_microvolt_per_K": {"highest_power_factor_over_relaxation_time_1e10_W_per_m_K2_s": {"300 K": 7.2}, "doping_at_that_power_factor_per_cm3": {"300 K": 2e+20}, "seebeck_coefficient_at_that_power_factor_microvolt_per_K": {"300 K": 135}}, "gap_of_these_bands_eV": 0.97}, "structure": {"cell": {"a": 7.643, "c": 3.679}, "sites": [["K", "2a", 0, 0, 0], ["Au", "2d", 0, 0.5, 0], ["Se", "4h", 0.155, 0.655, 0.5]], "relaxed_in": "r²SCAN+rVV10", "starting_structure": "a measured one from the Crystallography Open Database"}, "ground_state": {"method": "r²SCAN+rVV10", "program": "dft", "energy_above_hull_meV_per_atom": 0, "magnetic_order": "none"}, "notes_on_the_results": {"notes": ["The undoped crystal's own electrons and holes change the coefficient by 10 μV/K or more up to 10¹⁹ per cm³ at 900 K, and the second set's often at heavier doping and lower temperature too. Those values, of which some even have their sign reversed, hang on the gap, and on giving electrons and holes the same relaxation time. r²SCAN usually makes a gap too narrow. HSE06 gives these bands a gap of 1.60 eV.", "The bands have a gap of 0.97 eV, against a gap of 0.98 eV without spin–orbit coupling.", "Within 0.3 eV of their top, the valence bands have maxima at Γ (one valley) and at a point near k = (0.38, 0, 0.5) (4 valleys, 0.21 eV lower). Here k is in the reciprocal axes of the conventional cell. Valleys with a barrier of under 15 meV between them count as one.", "The undoped values hang on the gap, and the coefficient above all on the assumption that electrons and holes have the same relaxation time. At 600 K the two sets disagree even in its sign, so the bands alone don't settle it. At 600 K they hold only for a perfect crystal, since a real one's defects can outnumber so few carriers. At 300 K the gap is too wide for the sums to give them.", "The highest power factor is sought among the dopings of 10¹⁷ to 10²¹ per cm³ that give the coefficient the carriers' own sign, and leave the Fermi level within 0.5 eV of the gap. At 300, 600 and 900 K it is still rising at one of those limits. At 300 K its coefficient is under 100 μV/K in size, so the carriers' own conduction of heat would leave a poor thermoelectric.", "The remaining notes are on the crystal's structure and ground state.", "Learned potentials relaxed some other structures of this formula and put them higher, and DFT didn't calculate them, so one may still be lower.", "At its size, the gap in r²SCAN+rVV10 is typically 20 to 40% too narrow, by our tests, and can be under half the real one."]}, "run_times": {"this_property": ["r²SCAN single point, 2 runs (8 atoms): 6 s (54 k-points) and 15 s (180 k-points) on 4 vCPUs (AMD EPYC).", "r²SCAN single point with band energies, 4 runs (8 atoms, 54 k-points): from 8 s (bands at 11 k-points) to 12 s (bands at 54 k-points) on 4 vCPUs (AMD EPYC), summing to 39 s.", "r²SCAN+SOC single point with band energies, 3 runs (8 atoms, 54 k-points): from 10 s (bands at 30 k-points) to 29 s (bands at 157 k-points) on 16 vCPUs (AMD EPYC), summing to 60 s.", "BoltzTraP2, band interpolation and Boltzmann transport (8 atoms, 8 bands, 264 irreducible k-points): 5 s on 4 vCPUs (AMD EPYC).", "BoltzTraP2, band interpolation and search for valleys (8 atoms, 8 bands, 264 irreducible k-points): 3 s on 4 vCPUs (AMD EPYC).", "Together these used 21 vCPU-minutes."]}}